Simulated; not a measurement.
{"formula": "LaYRu", "space_group": "I4mm", "property": "relaxed structure and formation energy", "method": {"name": "r²SCAN+rVV10", "program": "dft", "known_error": "On layered crystals in our tests, it missed measured formation enthalpies by 0.08 eV per atom and volumes by 1.9% on average. Its competing phases and elements may have used any of our builds. Put on one zero, their energies agreed within 0.13 meV per atom in nine of ten, but about one magnetic run in fifty ended in another state."}, "notes": ["A learned potential took the relaxation's first steps, and DFT finished it. No distortion of lower symmetry was looked for, except any that an order of spins or orbitals brings, so the crystal may be unstable against one.", "The hull is built from a list of measured and predicted phases of these elements, in the same method. Most of those were relaxed by a learned potential and then loosely by DFT, which in a few left the potential's cell as it was.", "In our tests the cohesive energies of 22 transition metals missed by 0.4 eV per atom on average, and a compound carries its elements' errors in proportion.", "The states at the Fermi level are averaged over about 0.1 eV.", "Our list of phases has no other structure of this formula, so none was compared."], "structure": {"cell": {"a": 3.439, "c": 13.642}, "sites": [["La", "2a", 0, 0, 0], ["Y", "2a", 0, 0, 0.2479], ["Ru", "2a", 0, 0, 0.63]], "relaxed_in": "r²SCAN+rVV10", "before_relaxation": {"source": "a calculated one from the Alexandria database", "space_group": "I4mm", "cell": {"a": 3.472, "c": 13.562}, "sites": [["La", "2a", 0, 0, 0], ["Y", "2a", 0, 0, 0.2497], ["Ru", "2a", 0, 0, 0.6307]]}}, "values": {"formation_energy_eV_per_atom": -0.223, "energy_above_hull_meV_per_atom": 79, "cohesive_energy_eV_per_atom": 5.31, "band_gap_eV": 0.0, "states_at_fermi_level_per_eV_per_atom": 0.47, "unenhanced_sommerfeld_coefficient_mJ_per_K2_per_mol_of_atoms": 1.1, "density_g_per_cm3": 6.77, "volume_Å3_per_atom": 26.89, "magnetic_order": "none", "dimensions_of_bonding": 2, "is_polar": true, "nearest_neighbours_Å": {"Y–Ru": 2.92, "La–Ru": 3.01}, "neighbours": {"La": "4 Ru at 3.01 Å, 1 Y at 3.38 Å and 4 La at 3.44 Å", "Y": "4 Ru at 2.92 Å, 1 La at 3.38 Å and 4 Y at 3.44 Å", "Ru": "4 Y at 2.92 Å, 4 La at 3.01 Å and 4 Ru at 3.44 Å"}, "lowest_mixture_of_other_formulas": [{"formula": "La2Ru", "space_group": "Pnma", "share_of_atoms": 0.5, "formation_energy_eV_per_atom": -0.296, "structure_is_from": "OQMD"}, {"formula": "Y5Ru2", "space_group": "C2/c", "share_of_atoms": 0.292, "formation_energy_eV_per_atom": -0.303, "structure_is_from": "the Materials Project"}, {"formula": "Y3Ru2", "space_group": "I4/mmm", "share_of_atoms": 0.208, "formation_energy_eV_per_atom": -0.315, "structure_is_by_analogy": true}], "energy_above_that_mixture_meV_per_atom": 79}, "notes_on_the_results": {"notes": ["The strongest bonds, judged by their lengths, form layers, and the shortest contact between those is La–Y at 4.21 Å.", "The formation energy is relative to double hcp La, hcp Y (ferromagnetic in r²SCAN+rVV10, unlike the real metal; the moments lower that metal by about 40 meV per Y atom) and hcp Ru.", "No lower state came from starting with parallel or opposed spins."]}, "run_times": {"relaxation_and_ground_state": ["The learned potential PET-MAD, first guess at the structure, which DFT may not use (3 atoms): 11 s on 4 vCPUs (AMD EPYC).", "r²SCAN+rVV10 single point, 9 runs: from 6 s (3 atoms, 576 k-points, light settings) to 29 s (3 atoms, 400 k-points, spin-polarised, light settings) on 4 vCPUs (Intel Xeon), summing to 2.5 min.", "r²SCAN+rVV10 single point (6 atoms, 288 k-points, spin-polarised, light settings): 54 s on 16 vCPUs (Intel Xeon).", "r²SCAN+rVV10 relaxation (3 atoms, 512 k-points, 5 steps): 14 s on 4 vCPUs (Intel Xeon).", "r²SCAN+rVV10 relaxation (3 atoms, 2,700 k-points, 4 steps): 8 s on 16 vCPUs (AMD EPYC).", "r²SCAN+rVV10 single point with band energies (3 atoms, 512 k-points, bands at 255 k-points): 20 s on 4 vCPUs (Intel Xeon).", "Together these used 30 vCPU-minutes."]}}